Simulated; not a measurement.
{"formula": "PrAlO3", "space_group": "Pm-3m", "property": "electric field gradients and quadrupole couplings", "method": {"name": "r²SCAN", "program": "our DFT code", "known_error": "In our tests on 74 crystals, 83 quadrupole couplings of various elements lay typically 10% from the measured ones, and within 25% four times in five, though small ones can be far off."}, "notes": ["The gradients are for atoms at rest. Vzz is the tensor's principal value of largest size. A coupling is the size of eQVzz/h, for the isotope's tabulated quadrupole moment Q (Stone, IAEA, INDC(NDS)-0833, 2021).", "Any hyperfine field from the 4f moments of Pr is left out.", "The remaining notes are on the crystal's structure and ground state.", "A real form can lie above another if it is made at high pressure or temperature. DFT can also misrank two forms, as r²SCAN puts rutile above anatase, and hcp Co above bcc.", "Pr is calculated as trivalent, with its 4f electrons held in the core, so their moment and levels are left out. Its PAW file is pslibrary's, regenerated with an added f projector that was set by agreement with VASP.", "Pr's filled 4f level can really lie above the anions' bands, and narrow the gap greatly.", "The gap in r²SCAN is usually too narrow, unless a real 4f level lies inside it."], "structure": {"cell": {"a": 3.765}, "sites": [["Pr", "1a", 0, 0, 0], ["Al", "1b", 0.5, 0.5, 0.5], ["O", "3c", 0, 0.5, 0.5]], "relaxed_in": "r²SCAN", "starting_structure": "a calculated one from the Materials Project"}, "values": {"sites": {"Pr": {"Vzz_1e21_V_per_m2": 0.0}, "Al": {"Vzz_1e21_V_per_m2": 0.0}, "O": {"Vzz_1e21_V_per_m2": 1.35, "asymmetry": 0.0, "Vzz_axis": "along ⟨100⟩ (towards a neighbouring Al)", "isotope": "17O", "quadrupole_coupling_size_MHz": 0.834, "highest_NQR_line_MHz": 0.25}}}, "ground_state": {"method": "r²SCAN", "program": "our DFT code", "energy_above_hull_meV_per_atom": 12, "magnetic_order_without_4f_moments": "none"}, "notes_on_the_results": {"notes": ["Among the atoms of O, Vzz lies along 3 different directions.", "By Löwdin's projections, O's p orbital along the axis of Vzz holds 1.69 electrons, and the two across it 1.72 each on average. These counts move charge from anions to cations, so they compare only between sites with like neighbours, and to about 0.03 electron. In our tests an imbalance of under 0.2 electron followed the gradient poorly.", "The remaining notes are on the crystal's structure and ground state.", "The crystal lies 12 meV per atom above another structure of this formula, one from the Materials Project in space group R-3c."]}, "run_times": {"this_property": ["Our DFT code, r²SCAN single point with electric field gradients (5 atoms, 686 k-points): 3 s on 4 vCPUs (AMD EPYC).", "Our DFT code, r²SCAN single point (5 atoms, 686 k-points): 3 s on 4 vCPUs (AMD EPYC).", "Together these used 24 vCPU-seconds."]}}